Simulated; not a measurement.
{"material": "amorphous SiO₂/largely crystalline HfO₂ with an oxide layer of 75% Y and 25% Ge", "family": "dipole layers between amorphous silica and largely crystalline hafnia", "design": {"dopant": "Y", "codopant": "Ge", "share": 25}, "added_cations_1e14_per_cm2": {"Ge": 1.81, "Y": 5.44}, "method": "Learned potentials made this structure. NEP89 quenched the two films, and PET-MAD relaxed them, and then, with every mass set to 25 u, melted the middle of the stack at 5000 K, held it at 3200 K for 4.5 ps, cooled it to 1400 K in 9 ps and then to 100 K, and relaxed it. r²SCAN at 500 eV (PAW, Γ point, dipole correction) then relaxed it for up to 12 steps, towards 0.12 eV/Å. Atoms tagged 0 stayed where the potentials put them, and those tagged 2 moved as one body. The undoped stacks' and crystalline oxides' values were calculated beforehand in the DFT code, with the same PAW files. A threshold shift is the vacuum step of a blank, which is the same stack with a layer of HfO₂, less this stack's.", "check_against_measurements": "This method missed its check: for six elements, differences between mean shifts were 0.32 V off, where 0.25 was allowed and predicting no change gives 0.44. That supports a large change's direction, and not its size. The other quantities are unchecked. No measured shift was compared for Ge. Measured with Y alone, in other stacks: −0.14 V for 0.1 nm of its oxide, and −0.22 V for 0.7 nm (Zheng et al., IEEE Transactions on Electron Devices, 2022).", "limits": "There is no silicon channel, gate metal or fixed charge, and the layer was put at the interface by hand. The potentials have no explicit long-range electrostatics. PET-MAD's energies favour large dipoles more than r²SCAN's do, so it probably exaggerates differences between layers. The slab's free faces can set its gap. The melt's height is fixed by an assumed volume for each oxide, which the added thickness mostly repeats.", "note": "This is one small glass. Its step scatters from glass to glass by 0.6 to 1.2 V, depending on the layer, so only the mean of many is a prediction. A state's shares are as the DFT code divides it among the atoms, and another division would give other shares.", "zero_of_the_shifts": "The blank only adds HfO₂ to HfO₂, which should shift nothing, yet its vacuum step lies 0.26 ± 0.05 V from that of the stack with no layer, for an unknown cause. So the zero of these shifts is unsure by about that much, and those from the blank were mostly more negative than the measured ones.", "threshold_shift_of_all_cells_V": {"mean": -0.322, "standard_error": 0.075, "cells": 128, "mean_from_the_stack_with_no_layer": -0.057}, "r2SCAN": {"vacuum_step_hafnia_less_silica_eV": 0.896, "slab_gap_eV": 2.95, "highest_filled_state_shares": {"O": 0.96, "Si": 0.0, "Hf": 0.04, "Ge": 0.0, "Y": 0.0}, "lowest_empty_state_shares": {"O": 0.64, "Si": 0.35, "Hf": 0.0, "Ge": 0.0, "Y": 0.01}, "threshold_shift_V": -1.95, "largest_force_left_eV_per_angstrom": 0.11, "dopants": {"Ge": {"effective_coordination_number": 4.23, "oxygen_bond_angstrom": 1.783, "share_of_its_oxygens_on_Si": 0.11, "share_of_its_oxygens_on_Hf": 0.67}, "Y": {"effective_coordination_number": 5.66, "oxygen_bond_angstrom": 2.287, "share_of_its_oxygens_on_Si": 0.33, "share_of_its_oxygens_on_Hf": 0.74}}, "Si_O_Si_bridges": 41, "oxygens_on_one_Si": 13, "O_O_bonds": 0}, "structure_from_the_learned_potentials": {"cell_angstrom": [10.5, 10.5, 29.0], "elements": "O Si O O O Si Si Si Si O O Si O O Si O O Si O O O Si O O O O O Si Si Si O O O O O Si O Si O Si O O O Si Si O O O Si Si O O Si O Si O O O O O O Si O O Si O O O O O O Si Hf O O Hf O Hf O Hf O O Hf O Hf O O O O O Hf Hf Hf O O Hf O O O Hf O Hf O Hf O O O O Hf Hf Hf Hf O Hf O O O Hf O O O O O Hf O Hf O O O O Hf O O O O Hf O O O O O Hf O O O O Ge O O Y Ge O O O O Y O O Y O O Y Y O Y", "tags": "000101101000011110101101111000110100010111000001100111101000011001010111222211211122221111112221221122221111221112222112212122111112211121222211111111111111111111111", "positions_angstrom": [[9.705, 2.914, 5.175], [5.353, 4.503, 6.586], [2.316, 9.972, 5.7], [4.392, 4.273, 10.836], [0.91, 6.389, 7.516], [6.889, 7.748, 18.848], [4.877, 10.458, 11.732], [0.956, 6.766, 5.916], [1.4, 6.731, 13.113], [6.154, 0.969, 7.782], [7.594, 1.298, 5.613], [10.492, 2.656, 8.326], [0.578, 3.699, 7.23], [8.569, 5.747, 10.311], [4.22, 3.748, 9.299], [1.699, 7.151, 9.964], [9.704, 0.694, 9.818], [9.18, 1.547, 5.952], [5.08, 10.295, 10.118], [6.654, 5.392, 6.207], [10.03, 3.656, 9.51], [0.681, 8.225, 10.601], [1.204, 1.643, 8.703], [7.677, 0.148, 11.263], [0.189, 1.075, 15.128], [5.243, 1.419, 12.301], [9.478, 3.81, 16.254], [7.882, 5.614, 7.212], [3.874, 9.891, 6.236], [2.011, 6.292, 8.701], [8.223, 1.903, 14.597], [7.308, 8.121, 10.345], [5.508, 2.968, 6.069], [8.321, 8.53, 12.807], [10.183, 0.298, 5.602], [0.75, 9.684, 6.165], [4.953, 0.424, 5.534], [8.381, 7.208, 9.534], [9.308, 1.839, 7.55], [2.773, 4.422, 11.297], [9.781, 8.012, 9.788], [2.333, 3.016, 11.838], [0.666, 5.363, 5.093], [6.073, 1.426, 6.216], [3.725, 6.947, 6.399], [9.153, 5.271, 6.368], [5.13, 4.514, 8.207], [2.538, 4.724, 9.428], [9.754, 1.875, 14.017], [10.303, 4.247, 5.909], [4.221, 5.457, 5.941], [7.028, 4.214, 15.228], [0.614, 0.164, 9.129], [5.824, 9.185, 12.245], [8.512, 4.168, 9.814], [3.804, 10.355, 7.801], [8.011, 2.741, 10.584], [2.442, 7.147, 5.463], [4.506, 8.368, 6.162], [0.769, 9.697, 7.799], [0.193, 8.203, 5.7], [7.359, 9.093, 11.654], [1.225, 9.73, 10.301], [7.91, 7.113, 7.863], [4.909, 0.551, 8.75], [0.736, 7.895, 12.158], [7.689, 4.542, 8.433], [4.28, 2.146, 9.119], [3.37, 6.848, 7.995], [3.478, 10.1, 12.425], [9.643, 1.419, 12.42], [8.802, 1.304, 11.028], [0.825, 6.628, 23.468], [0.816, 2.626, 21.9], [0.824, 5.151, 22.084], [4.323, 1.374, 23.48], [9.673, 0.54, 20.435], [0.898, 3.045, 16.378], [2.574, 5.478, 23.9], [0.847, 10.361, 19.516], [2.683, 1.808, 16.458], [4.676, 5.092, 17.005], [6.072, 4.037, 22.374], [6.075, 0.226, 23.907], [0.821, 1.371, 23.48], [7.821, 10.405, 22.086], [7.089, 9.359, 19.059], [2.848, 6.677, 18.357], [2.433, 9.2, 20.131], [2.443, 7.392, 14.154], [6.409, 5.958, 16.13], [4.246, 3.17, 16.358], [7.823, 6.627, 23.471], [4.319, 7.875, 21.893], [0.823, 10.406, 22.079], [7.729, 2.845, 16.779], [2.571, 2.668, 23.855], [7.818, 2.627, 21.895], [1.156, 4.093, 18.011], [10.021, 10.351, 16.808], [6.075, 7.917, 23.848], [7.822, 1.376, 23.479], [4.324, 10.402, 22.092], [2.573, 4.036, 22.379], [9.686, 4.041, 20.247], [6.035, 4.292, 20.29], [4.239, 0.079, 18.18], [7.874, 6.646, 19.433], [6.072, 9.289, 22.376], [9.572, 9.292, 22.365], [9.146, 4.839, 14.362], [4.217, 1.712, 19.895], [8.16, 0.657, 17.307], [4.323, 6.622, 23.475], [2.566, 7.92, 23.846], [9.565, 2.672, 23.856], [7.818, 7.877, 21.886], [0.886, 3.064, 19.631], [6.781, 7.685, 17.207], [9.574, 5.482, 23.898], [4.322, 5.151, 22.085], [1.625, 9.885, 17.365], [9.573, 7.922, 23.836], [3.643, 8.393, 18.745], [4.319, 2.623, 21.895], [2.571, 9.288, 22.371], [4.539, 3.065, 14.342], [0.258, 1.599, 18.027], [7.251, 4.72, 17.654], [5.314, 7.416, 19.319], [7.844, 4.638, 19.582], [9.574, 0.228, 23.896], [6.073, 5.476, 23.899], [9.981, 9.347, 18.469], [4.335, 3.0, 18.472], [7.896, 0.76, 19.58], [2.568, 0.225, 23.899], [2.192, 1.377, 19.826], [7.822, 5.154, 22.083], [0.825, 7.876, 21.882], [6.07, 2.668, 23.85], [9.571, 4.039, 22.379], [3.853, 0.078, 15.081], [0.193, 6.019, 13.877], [4.955, 6.67, 14.973], [8.153, 4.275, 12.838], [3.122, 0.031, 16.703], [8.018, 6.631, 14.89], [0.074, 3.284, 14.075], [3.011, 6.305, 16.128], [8.067, 8.365, 14.561], [7.927, 2.628, 18.821], [5.918, 1.911, 16.46], [6.011, 0.972, 20.176], [6.542, 9.181, 14.913], [4.196, 5.108, 19.334], [3.864, 8.615, 16.678], [2.289, 5.702, 12.118], [4.382, 8.624, 14.172], [9.335, 9.077, 15.464], [2.596, 3.969, 20.303], [6.223, 10.128, 16.876], [3.197, 1.69, 13.418], [2.432, 4.214, 15.706], [6.572, 2.939, 13.441]]}, "structure_after_r2SCAN": {"cell_angstrom": [10.5, 10.5, 29.0], "elements": "O Si O O O Si Si Si Si O O Si O O Si O O Si O O O Si O O O O O Si Si Si O O O O O Si O Si O Si O O O Si Si O O O Si Si O O Si O Si O O O O O O Si O O Si O O O O O O Si Hf O O Hf O Hf O Hf O O Hf O Hf O O O O O Hf Hf Hf O O Hf O O O Hf O Hf O Hf O O O O Hf Hf Hf Hf O Hf O O O Hf O O O O O Hf O Hf O O O O Hf O O O O Hf O O O O O Hf O O O O Ge O O Y Ge O O O O Y O O Y O O Y Y O Y", "tags": "000101101000011110101101111000110100010111000001100111101000011001010111222211211122221111112221221122221111221112222112212122111112211121222211111111111111111111111", "positions_angstrom": [[9.705, 2.914, 5.175], [5.353, 4.503, 6.586], [2.316, 9.972, 5.7], [4.349, 4.277, 10.843], [0.91, 6.389, 7.516], [6.689, 7.916, 18.516], [4.761, 10.431, 11.663], [0.956, 6.766, 5.916], [1.262, 6.749, 13.018], [6.154, 0.969, 7.782], [7.594, 1.298, 5.613], [10.492, 2.656, 8.326], [0.578, 3.699, 7.23], [8.661, 5.792, 10.232], [4.221, 3.748, 9.305], [1.662, 7.196, 9.917], [9.632, 0.625, 9.683], [9.18, 1.547, 5.952], [4.987, 10.223, 10.063], [6.654, 5.392, 6.207], [10.009, 3.63, 9.523], [0.626, 8.266, 10.534], [1.204, 1.643, 8.703], [7.531, 0.129, 11.042], [0.038, 1.184, 14.839], [5.123, 1.404, 12.164], [9.307, 3.895, 15.898], [7.882, 5.614, 7.212], [3.874, 9.891, 6.236], [2.011, 6.292, 8.701], [8.049, 2.017, 14.245], [7.213, 8.083, 10.23], [5.508, 2.968, 6.069], [8.264, 8.583, 12.61], [10.183, 0.298, 5.602], [0.75, 9.684, 6.165], [4.953, 0.424, 5.534], [8.377, 7.234, 9.491], [9.308, 1.839, 7.55], [2.701, 4.424, 11.26], [9.736, 8.105, 9.703], [2.25, 2.998, 11.711], [0.666, 5.363, 5.093], [6.073, 1.426, 6.216], [3.725, 6.947, 6.399], [9.153, 5.271, 6.368], [5.13, 4.514, 8.207], [2.524, 4.741, 9.403], [9.596, 1.943, 13.727], [10.303, 4.247, 5.909], [4.221, 5.457, 5.941], [6.902, 4.326, 14.871], [0.594, 0.169, 9.11], [5.717, 9.155, 12.132], [8.492, 4.179, 9.85], [3.804, 10.355, 7.801], [7.909, 2.676, 10.395], [2.442, 7.147, 5.463], [4.506, 8.368, 6.162], [0.769, 9.697, 7.799], [0.193, 8.203, 5.7], [7.235, 9.095, 11.504], [1.211, 9.763, 10.289], [7.91, 7.113, 7.863], [4.909, 0.551, 8.75], [0.593, 7.896, 12.067], [7.689, 4.542, 8.433], [4.286, 2.149, 9.116], [3.37, 6.848, 7.995], [3.354, 10.091, 12.338], [9.559, 1.36, 12.188], [8.68, 1.253, 10.839], [0.564, 6.889, 23.11], [0.556, 2.887, 21.542], [0.564, 5.412, 21.727], [4.062, 1.635, 23.123], [9.425, 0.729, 20.1], [0.722, 3.164, 16.059], [2.314, 5.738, 23.543], [0.629, 10.544, 19.245], [2.512, 1.883, 16.002], [4.505, 5.209, 16.76], [5.811, 4.298, 22.016], [5.814, 0.487, 23.549], [0.56, 1.632, 23.122], [7.56, 10.666, 21.728], [6.898, 9.534, 18.677], [2.628, 6.832, 18.127], [2.245, 9.435, 19.821], [2.276, 7.479, 14.024], [6.252, 6.052, 15.84], [4.06, 3.306, 16.105], [7.562, 6.888, 23.113], [4.059, 8.136, 21.535], [0.562, 10.667, 21.721], [7.574, 2.955, 16.484], [2.311, 2.929, 23.497], [7.557, 2.888, 21.537], [0.95, 4.269, 17.64], [9.86, 10.485, 16.526], [5.814, 8.178, 23.49], [7.561, 1.637, 23.121], [4.063, 10.663, 21.734], [2.312, 4.296, 22.021], [9.463, 4.27, 19.886], [5.805, 4.484, 19.935], [4.041, 0.223, 17.911], [7.68, 6.818, 19.098], [5.812, 9.55, 22.018], [9.311, 9.553, 22.007], [8.932, 4.884, 14.034], [3.967, 1.808, 19.62], [7.99, 0.813, 16.963], [4.063, 6.883, 23.118], [2.306, 8.181, 23.488], [9.304, 2.932, 23.499], [7.558, 8.138, 21.528], [0.649, 3.28, 19.298], [6.575, 7.786, 16.882], [9.313, 5.743, 23.541], [4.061, 5.412, 21.728], [1.451, 10.038, 17.051], [9.312, 8.183, 23.478], [3.438, 8.539, 18.484], [4.059, 2.884, 21.538], [2.311, 9.549, 22.013], [4.385, 3.162, 14.079], [0.08, 1.766, 17.68], [7.101, 4.842, 17.315], [5.127, 7.604, 19.016], [7.62, 4.819, 19.256], [9.313, 0.488, 23.538], [5.812, 5.737, 23.541], [9.819, 9.492, 18.182], [4.032, 3.106, 18.193], [7.643, 0.925, 19.297], [2.307, 0.486, 23.542], [1.936, 1.593, 19.536], [7.562, 5.415, 21.725], [0.564, 8.137, 21.524], [5.809, 2.929, 23.492], [9.31, 4.3, 22.022], [3.975, 0.178, 14.945], [0.053, 6.047, 13.774], [4.769, 6.683, 14.69], [7.985, 4.376, 12.41], [2.972, 0.136, 16.435], [7.868, 6.704, 14.614], [-0.123, 3.367, 13.704], [2.785, 6.387, 15.938], [7.971, 8.44, 14.354], [7.71, 2.77, 18.525], [5.748, 2.093, 16.207], [5.765, 1.091, 19.904], [6.453, 9.266, 14.667], [3.964, 5.264, 19.063], [3.661, 8.688, 16.423], [2.172, 5.701, 12.051], [4.246, 8.649, 14.039], [9.263, 9.131, 15.22], [2.289, 4.243, 19.958], [6.029, 10.312, 16.542], [3.055, 1.694, 13.344], [2.288, 4.312, 15.4], [6.368, 3.05, 13.125]]}, "run_times": ["melt and quench of 2 cells with the learned potential PET-MAD, 64 runs (165 atoms): 2,286 to 6,324 s each on 4 vCPUs (AMD EPYC, Intel Xeon).", "r²SCAN relaxation, 128 runs (165 atoms): 93 to 1,275 s each on 16 vCPUs (AMD EPYC, Intel Xeon).", "HSE06 single point, 4 runs (165 atoms): 415 to 929 s each on 16 vCPUs (AMD EPYC, Intel Xeon)."]}